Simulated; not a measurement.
{"formula": "Ca2Pt4ZnAl3", "space_group": "P-4m2", "property": "Bader charges", "method": {"name": "r²SCAN, with Bader's analysis of the density", "program": "our DFT code", "known_error": "In our tests on over 100 crystals, our DFT code's and VASP's mean charges of an element differed by 0.01 e in the median, and by about 0.3 e at most, in perchlorates, where our DFT code's match a calculation with all the electrons."}, "notes": ["Sites are numbered by element in the order of the structure's list, and are given only where an element's atoms differ by 0.05 e or more.", "A Bader charge is not an oxidation state: in a salt it's usually smaller, and in an alloy it also counts how the atoms share the space.", "Our own script averages the atoms' charges, and gives any maximum of the density on a bond between two like atoms of a non-metal or metalloid to those atoms.", "Electrons between the atoms, as in an electride, count as an atom's unless the density has a maximum there.", "The values leave out spin–orbit coupling."], "structure": {"cell": {"a": 4.145, "c": 10.722}, "sites": [["Ca", "2g", 0, 0.5, 0.2544], ["Pt", "1a", 0, 0, 0], ["Pt", "1b", 0.5, 0.5, 0], ["Pt", "2g", 0, 0.5, 0.6394], ["Zn", "1c", 0.5, 0.5, 0.5], ["Al", "1d", 0, 0, 0.5], ["Al", "2g", 0, 0.5, 0.8698]], "relaxed_in": "r²SCAN", "starting_structure": "a calculated one from the Alexandria database"}, "values": {"mean_charges_e": {"Ca": 1.45, "Pt": -2.2, "Zn": 0.32, "Al": 1.86}, "charges_of_unlike_sites_e": {"Pt1": -1.85, "Pt2": -1.86, "Pt3": -2.54, "Al1": 1.78, "Al2": 1.9}, "mean_basin_volumes_Å3": {"Ca": 13.3, "Pt": 30.3, "Zn": 14.0, "Al": 7.4}}, "ground_state": {"method": "r²SCAN", "program": "our DFT code", "energy_above_hull_meV_per_atom": 7, "magnetic_order": "none"}, "run_times": {"this_property": ["Our DFT code, r²SCAN single point with Bader charges (10 atoms, 486 k-points): 35 s on 4 vCPUs (AMD EPYC)."]}}